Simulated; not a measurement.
{"formula": "Rb3KTl2Br6", "space_group": "C2/m", "property": "effective masses", "method": {"name": "r²SCAN+rVV10 without spin–orbit coupling or phonons, as the bare bands' conductivity masses, averaged over each edge's carriers at 300 K", "program": "The DFT code and BoltzTraP2 26.3.1"}, "notes": ["A carrier's mass is the harmonic mean over directions.", "The distance to the next band is the least at one k-point, among the states within 0.1 eV of the edge.", "Spin–orbit coupling on its heavy atoms can change the masses markedly.", "Coordinates of k are in the reciprocal axes of the conventional cell.", "The remaining notes are on the crystal's structure and ground state.", "Without spin–orbit coupling, the gap in r²SCAN+rVV10 of a halide of Tl or Pb is typically about 10% too narrow.", "With spin–orbit coupling a gap in r²SCAN+rVV10 is usually too narrow, so it needn't be nearer the real one than the gap without."], "caution": "Some of these results are doubtful; see the notes after them.", "values": {"electron_mass_mₑ": 0.59, "electron_masses_by_direction_mₑ": {"at 3° from a": 0.49, "along b": 0.5, "at 3° from the normal to the ab plane": 0.94}, "electron_density_of_states_mass_mₑ": 0.59, "effective_density_of_conduction_states_at_300_K_per_cm3": 1.1e+19, "conduction_bottom_at": "zone-boundary point k = (0, 0, 0.5)", "distance_to_the_next_conduction_band_eV": 0.95, "hole_mass_mₑ": 6.7, "hole_masses_by_direction_mₑ": {"at 13° from a": 5.0, "along b": 7.4, "at 13° from the normal to the ab plane": 9.1}, "hole_density_of_states_mass_mₑ": 13, "effective_density_of_valence_states_at_300_K_per_cm3": 1.2e+21, "valence_top_at": "near k = (0.07, 0, −0.22)", "distance_to_the_next_valence_band_eV": 0.0}, "structure": {"cell": {"a": 8.237, "b": 14.258, "c": 8.203, "beta": 109.54}, "sites": [["Rb", "2a", 0, 0, 0], ["Rb", "4g", 0, 0.3311, 0], ["K", "2d", 0, 0.5, 0.5], ["Tl", "4h", 0, 0.1659, 0.5], ["Br", "4i", 0.2514, 0, 0.7424], ["Br", "8j", 0.2446, 0.3352, 0.7399]], "relaxed_in": "r²SCAN+rVV10", "starting_structure": "a calculated one from the Alexandria database"}, "ground_state": {"method": "r²SCAN+rVV10", "program": "dft", "energy_above_hull_meV_per_atom": 16, "magnetic_order": "none"}, "notes_on_the_results": {"notes": ["The valence band comes within 0.02 eV of its top at the zone-boundary point k = (0, 0, 0.5) too."], "on_the_method": {"known_error": "We have no test on bands as narrow as its holes', whose masses depend strongly on the functional, and whose real carriers often hop as small polarons."}}, "run_times": {"this_property": ["r²SCAN+rVV10 single point with band energies, 5 runs (12 atoms, 3×3×3 k-mesh): from 7 s (bands at 39 k-points) to 53 s (bands at 320 k-points) on 16 vCPUs (Intel Xeon), summing to 2.0 min.", "r²SCAN+rVV10 single point with band energies (12 atoms, 3×3×3 k-mesh, bands at 1 k-point): 14 s on 4 vCPUs (Intel Xeon).", "BoltzTraP2, band interpolation and Boltzmann transport (12 atoms, 3 bands, 548 irreducible k-points): 4 s on 4 vCPUs (AMD EPYC).", "Together these used 33 vCPU-minutes."]}}